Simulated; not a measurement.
{"series": "N in place of O, in a stack of amorphous HfO₂ between Ti₃AlC(001) electrodes, by its depth", "what_changes": "its depth", "about": "These values are gathered from the members' own records, and the series may have further members that aren't given here. A pair of members is compared in the methods that have both. The methods disagree on it if two put it in opposite orders, each by more than any stated margin, and it's otherwise too close to tell if one is within that margin. Signs are counted likewise. A percentage is null where the mean size is within the margin. Agreement between methods doesn't show that they're right.", "quantities": [{"quantity": "the formation energy at the electrode's Fermi level, with atoms from their elements, in eV", "methods_and_checks": ["Plane-wave PAW DFT, with waves that fade out about a cutoff of 510 eV and end at 561, a shifted 2×2×1 k-mesh and 0.2 eV of Gaussian smearing, extrapolated to none. The meta-GGA r²SCAN relaxed all the atoms, and so did the screened hybrid HSE06 for a defect that was put over 3.5 Å into the oxide. The other values, with the meta-GGA LAK's and the GGA PBEsol's, are single points on r²SCAN's structures. Each functional's last run had a search for lower electronic states, and a free spin unless a note says otherwise. A hybrid gives the oxide the widest gap of these, and is the least suited to the metal. Against 10 measured barriers for electrons, in stacks with stoichiometric interfaces, HSE06 was 1.34 eV off on average (42% of their size), mostly too low. That failed our check, as it did no better between like cases than predicting no change. Against 8 measured barriers for electrons, in stacks with oxidised interfaces, HSE06 was 0.80 eV off on average (25% of their size), mostly too low. That failed our check, as it did no better between like cases than predicting no change. A defect's shift of the barrier had the measured sign in 9 of 9 cases in HSE06, as a median over sites, though 7 of those medians were under 0.1 eV. No formation energy or size of a shift was checked. The members also differ in their sites' own bonding. The cell is neutral, so any charge on the defect comes from the electrodes, whose Fermi level sets it. Every value is for this cell's 7.2 × 10¹³ defects per cm², with no correction to a lone defect. Inside the oxide that density favours smaller charges, lowers a positive defect's levels and raises a negative one's. No value has vibrations or temperature."], "members": [{"member": "1.6 Å from the electrode's outer plane at interface 1, where O237 had two Hf and one Al", "note": "In r²SCAN and PBEsol the oxide's inner atoms hold a little charge at the Fermi level, in the tails of the electrode's states or in states of their own. With a free spin HSE06 makes a false magnet of this electrode (0.10 μB on its average atom), so its values here have no spin.", "HSE06": 2.87, "LAK": 2.98, "r²SCAN": 2.87, "PBEsol": 2.75}, {"member": "8.8 Å from the electrode's outer plane at interface 1, in the amorphous HfO₂, where O226 had three Hf", "note": "Its charge state is −1 in HSE06, LAK and r²SCAN. In r²SCAN the bonding also changed over 5 Å from the defect (Hf130–O248), which is particular to this model, and the bands' shifts include that dipole. In r²SCAN the oxide's inner atoms hold a little charge at the Fermi level, in the tails of the electrode's states or in states of their own. With a free spin HSE06 makes a false magnet of this electrode (0.10 μB on its average atom), so its values here have no spin.", "HSE06": 3.13, "LAK": 2.96, "r²SCAN": 3.05}], "agreement": {"margin": 0.05, "all methods": {"on_each_member's_sign": {"agree": 2, "disagree": 0}, "on_each_pair's_order": {"agree": 0, "disagree": 0, "too_close_to_tell": 1}}, "LAK against HSE06": {"on_each_member's_sign": {"agree": 2, "disagree": 0}, "on_each_pair's_order": {"agree": 0, "disagree": 0, "too_close_to_tell": 1}, "mean_difference": -0.03, "mean_absolute_difference_as_percent_of_the_mean_size": 4.7, "mean_absolute_difference_in_changes_between_members_as_percent_of_their_mean_size": 107.7}, "r²SCAN against HSE06": {"on_each_member's_sign": {"agree": 2, "disagree": 0}, "on_each_pair's_order": {"agree": 1, "disagree": 0}, "mean_difference": -0.04, "mean_absolute_difference_as_percent_of_the_mean_size": 1.3, "mean_absolute_difference_in_changes_between_members_as_percent_of_their_mean_size": 30.8}}}]}